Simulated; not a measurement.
{"material": "amorphous Sb₂₅As₅Te₄₅S₂₅", "nominal_atomic_percent": {"As": 5.0, "S": 25.0, "Sb": 25.0, "Te": 45.0}, "how_its_cells_were_made": "A learned potential (a NEP) cooled 6 melts of about 100 atoms (starting temperature 1200 K) at 0.7 K/ps, under 0.3 GPa, and another, PET-MAD, annealed them. VASP, in r²SCAN+rVV10 without spin, then relaxed each glass's atoms and volume at 0 K. The melts were cooled under a load, which was chosen to bring six trial glasses near their measured densities. So fast a quench leaves more disorder than a real glass has, and the composition may really crystallise or unmix.", "cells": 6, "density": {"method": "The volume that VASP's r²SCAN+rVV10 gave after the learned potential's quench.", "known_error": "It was about 4% under the measured density in 32 chalcogenide glasses and films.", "g_per_cm3": 5.17}, "thermal_conductivity": {"method": "Calculated by the harmonic theory of Allen and Feldman, in r²SCAN+rVV10 without spin, by our plane-wave PAW DFT code. That relaxed each cell's atoms again at its volume, to 0.003 eV/Å, and found its force constants by perturbation theory, at 300 eV and Γ. They were interpolated to 4×4×4 wavevectors. The long-ranged forces of the Born charges are left out in every cell, and the levels there are smeared by 0.05 eV. A mode's diffusivity sums its couplings to the others by the heat flux, and we gave that sum's delta function a Gaussian's standard deviation of 0.33 to 0.34 meV, which is four spacings of the lower half of the modes. The modes have Bose–Einstein statistics, and the structure is frozen at every temperature. Anharmonicity, the long free paths of sound waves, any electrons' heat and a film's interfaces are left out.", "known_error": "It usually reads low, and it failed its check on changes. For about 35 chalcogenide glasses and films at room temperature, it gave a median of about 0.75 of the measured value, and 0.6 to 1.15 for eight in ten. Most bulk selenides read about 0.7, as did Ge₂Sb₂Te₅, the best-measured film, while one laboratory's films and two Te-rich glasses mostly read high. It followed the changes among bulk Ge–Ga–Se glasses, but among like tellurides it did worse than assuming none. Other temperatures are unchecked, and many such glasses soften or crystallise below 600 K.", "numerical_tests": "In tests on about ten chalcogenide cells, another k-point moved the value at 300 K by up to 4%, and the recommended 500 eV by about 1% at most. Leaving out the Born charges' forces lowered it by 2 to 6%. VASP's force constants, with our own sum, gave 7% more in one cell. Twice the atoms moved GeSe₂'s by −1 ± 3%.", "cautions": ["Some of these results are doubtful; see the notes after them."], "at_300_k_w_per_m_k": 0.153, "its_standard_error_over_the_cells": 0.005, "by_cell_at_300_k_w_per_m_k": {"1": 0.166, "2": 0.14, "3": 0.144, "4": 0.172, "5": 0.142, "6": 0.153}, "thermal_diffusivity_at_300_k_mm2_per_s": 0.123, "by_temperature_w_per_m_k": {"100 K": 0.142, "150 K": 0.148, "200 K": 0.151, "250 K": 0.152, "300 K": 0.153, "400 K": 0.153, "500 K": 0.154, "600 K": 0.154}, "notes_on_the_results": {"cautions": ["In cells 1, 2, 4 and 5, some interpolated modes away from Γ are imaginary, and are left out.", "Cell 5: Its response to a field was very uneven, or off by over 10% by the program's estimate, so it was run again without the field."]}}, "minimum_thermal_conductivity": {"method": "Cahill and Pohl's formula, for comparison, with the speeds of sound from Voigt's averages of VASP's r²SCAN+rVV10 elastic constants. For those a learned potential proposed how the ions follow a strain.", "known_error": "It reads high. For about 35 chalcogenides, the value at 300 K was a median 1.3 times the measured one, and 1.1 to 2.1 for eight in ten. Such cells' Young's moduli average about 14% under the measured ones, so the speeds are probably a little low.", "longitudinal_and_transverse_speeds_km_per_s": [2.29, 1.24], "at_300_k_w_per_m_k": 0.26, "at_high_temperature_w_per_m_k": 0.26}, "thermodynamics": {"method": "Our harmonic sums over the same r²SCAN+rVV10 modes of our DFT code, at constant volume.", "known_error": "They weren't checked against measurements. They leave out anharmonicity, expansion, the glass transition and the configurational entropy.", "heat_capacity_j_per_g_k": {"100 K": 0.189, "150 K": 0.216, "200 K": 0.229, "250 K": 0.236, "300 K": 0.24, "400 K": 0.244, "500 K": 0.246, "600 K": 0.247}, "vibrational_entropy_at_300_k_j_per_k_and_mole_of_atoms": 45.2, "zero_point_energy_mev_per_atom": 23.0}, "vibrations": {"method": "Our sums over the same harmonic r²SCAN+rVV10 modes and Allen–Feldman diffusivities of our DFT code, with the cells pooled. A participation ratio is 1 where all atoms share a mode's energy equally.", "known_error": "They weren't checked against measurements. In four cells of various glasses, VASP's wavenumbers agreed within about 5 cm⁻¹ (root mean square). So small a cell describes the lowest band poorly, and overstates a localised mode's participation ratio.", "columns": ["per cent of the modes", "their mean diffusivity in mm²/s", "per cent of the conductivity at 300 K", "their mean participation ratio at Γ"], "by_wavenumber_per_cm": {"0 to 20": [3.0, 0.552, 14.0, 0.36], "20 to 40": [11.1, 0.284, 26.6, 0.42], "40 to 60": [14.0, 0.197, 23.3, 0.43], "60 to 80": [12.6, 0.137, 14.4, 0.39], "80 to 100": [9.3, 0.092, 7.2, 0.31], "100 to 120": [7.7, 0.068, 4.3, 0.24], "120 to 140": [7.9, 0.061, 4.0, 0.23], "140 to 160": [8.0, 0.047, 3.1, 0.2], "160 to 180": [7.0, 0.026, 1.5, 0.13], "180 to 200": [1.9, 0.005, 0.1, 0.04], "200 to 220": [1.4, 0.005, 0.1, 0.03], "220 to 240": [1.1, 0.015, 0.1, 0.03], "240 to 260": [2.1, 0.01, 0.2, 0.04], "260 to 280": [2.4, 0.018, 0.3, 0.06], "280 to 300": [3.4, 0.019, 0.5, 0.06], "300 to 320": [3.5, 0.014, 0.3, 0.06], "320 to 340": [2.1, 0.007, 0.1, 0.04], "340 to 360": [1.1, 0.004, 0.0, 0.03], "360 to 380": [0.3, 0.0, 0.0, 0.02], "380 to 400": [0.1, 0.0, 0.0, 0.02]}}, "run_times": ["r²SCAN+rVV10 relaxation, perturbation theory and Allen–Feldman sums in our DFT code, 6 runs (100 atoms): 777 to 1,023 s each on 16 vCPUs (AMD EPYC).", "r²SCAN+rVV10 relaxation, perturbation theory with a field and Allen–Feldman sums in our DFT code (100 atoms): 921 s on 16 vCPUs (AMD EPYC)."]}